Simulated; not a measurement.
{"fragment": "(CH3)3CNH2", "formula": "C4H11N", "covered_by": "O*, 10 in the cell, or 9.8 a nm²", "face": "Ru(0001)", "about": "Part of a network of reactions for the thermal atomic layer deposition of Ru on itself. The slab was cut from the crystal at rev-vdW-DF2's lattice (a = 2.711, c = 4.276 Å), and is 6.4 Å thick, with its lowest 50% of atoms held. In rev-vdW-DF2's tests of this slab with Cl, CO and an adatom, a finer k-mesh than the energies' moved an energy of adsorption by up to 0.01 eV (0.5%), a wider cell (where the site was the same) by 0.01 eV (0.6%), and more held layers by 0.07 eV (3.3%), where the percentages are of those energies' mean size.", "method": "Plane-wave PAW DFT in our DFT code. rev-vdW-DF2 made the structures and vibrations, from starts that learned potentials proposed, and r²SCAN+rVV10, optB88-vdW and RPBE are single points on those structures. optB88-vdW is close kin to rev-vdW-DF2, so their agreement shows little. RPBE has no dispersion, so it binds large fragments too weakly, to the slab and to each other. A star marks what is adsorbed. Energies are electronic, with no zero-point energy unless they say so. PET-MAD ran with D3 dispersion. The slab is Ru64, with its lowest 32 atoms held, in a cell of 1.02 nm² by 25 Å, with a dipole correction. Its k-mesh is 2×2 shifted for structures and 3×3 shifted for energies, which are extrapolated from a Gaussian smearing of 0.2 eV. Each energy had a search for lower electronic states. rev-vdW-DF2's also tested for a magnet, and the other methods have spin only where it found one. In a bond or a structure the slab's atoms are marked (s) and the layer's (l), and z is from the slab's highest atom under the layer alone. Atoms count as bonded within 1.22 times the sum of their covalent radii plus 0.1 Å, and hollows of different stacking aren't told apart. Wavenumbers are with the slab held still, so by the reduced mass the stretch of a bond to one of its atoms is too low, by up to about half where that atom is much the lighter. The layer is held still too, so the stretch of a heavy atom's bond to one of its light atoms can be several times too low. The layer's copies are spectators, and whatever the equation names is added to them. Every structure has that same count, which stay whole on the slab but are arranged anew, and its energy is taken against the layer alone, as its own search arranged it, which needn't be the lowest way. What is added can squeeze the spectators into the rest of a small cell, which can cost more than on a wide face at this coverage. Only a metal atom that is added, bare or in a complex, may bond to spectators, and not if one of its ligands is their like. Any other bond to one counts as another species, and so as another step. Whether such a layer would form, or last at a process's temperature, isn't tested here.", "the_layer_alone_in_rev-vdW-DF2": {"copies_by_their_bonds": {"O to 3 Ru": 10}}, "known_errors": ["Against 9 binding energies of H, O and small molecules on Ru, Rh and Ir, derived from measurements, the mean absolute error was 0.33 eV (29% of the mean size) in rev-vdW-DF2, 0.49 (43%) in r²SCAN+rVV10, 0.33 (29%) in optB88-vdW and 0.29 (25%) in RPBE. In rev-vdW-DF2, all of them were too strong. RPBE's error is mostly that of NH₃ and two alkanes, which it binds too weakly or not at all. In rev-vdW-DF2, 7 differences between them of over 0.2 eV (0.61 on average) were 25% off, and 100% had the right sign. So rev-vdW-DF2 missed our pass mark (0.2 eV and 25%, with differences under 50% off and 85% right in sign). Trends between faces are barely tested. No measured case had a halogen, a precursor or a large ligand, or was on Mo or a compound.", "That check is of clean faces. Among spectators only two values were checked, water's binding among O on Ru and CO's barrier to burning among O on Rh (with 0.44 of a layer, against the measured 0.5), and the mean absolute error was 0.18 eV (20% of the mean size) in rev-vdW-DF2, 0.33 (37%) in r²SCAN+rVV10, 0.18 (21%) in optB88-vdW and 0.27 (30%) in RPBE. These are too few for a pass.", "A lower arrangement may exist. A fragment that is no step's reactant has seldom had such a start.", "Of 161 random states and tops on covered faces, a search twice as long from another seed found one lower by over 0.1 eV for 29 (18%), by 1.12 eV at most, and only a higher one for 25. It found one for 1 of the 2 that had none.", "In 14 random cases with no spin in the narrower cells, VASP's r²SCAN+rVV10 gave the saddles' heights over their two ends within 0.008 eV of this program's on average (1.0% of their mean size), and 0.04 eV at worst."], "search": "The learned potential PET-MAD relaxed 72 starts, and then 32 changes to the lowest. Another learned potential relaxed the lowest again. DFT relaxed 4 of the proposed structures.", "reaction": "(CH3)3CNH2(g) → (CH3)3CNH2*", "its_energy_eV": {"covered": {"rev-vdW-DF2": -1.68, "r²SCAN+rVV10": -1.95, "optB88-vdW": -1.8, "RPBE": -0.41, "range": "1.54 eV, 105% of their mean size (0.27 eV without RPBE)", "signs": "agree"}, "clean": {"rev-vdW-DF2": -1.44, "r²SCAN+rVV10": -1.65, "optB88-vdW": -1.48, "RPBE": -0.3}}, "rise_from_the_clean_face_eV": {"rev-vdW-DF2": -0.25, "r²SCAN+rVV10": -0.3, "optB88-vdW": -0.31, "RPBE": -0.1, "range": "0.21 eV, 88% of their mean size (0.06 eV without RPBE)", "signs": "agree"}, "in_rev-vdW-DF2": {"bonded": "N to 1 Ru", "bonded_on_the_clean_face": "N to 1 Ru", "bonds_to_the_slab_Å": {"N14–Ru(s)": [2.25]}, "own_bonds_Å": {"C1–C5": 1.54, "C5–C6": 1.52, "C5–C10": 1.52, "C5–N14": 1.52}, "bader_charge_e": 0.26, "bader_charges_e": {"C1": 0.02, "C5": 0.3, "C6": 0.02, "C10": 0.02, "N14": -0.97}, "work_function_eV": {"the_layer_alone": 6.38, "with_it": 5.22}, "wavenumbers_cm-1": "54 77 86 136 144 180 216 258 285 324 357 400 443 519 617 730 848 906 921 934 1004 1011 1151 1158 1169 1270 1339 1354 1359 1385 1421 1425 1431 1447 1459 1464 1546 2935 2944 2953 3003 3006 3014 3021 3033 3067 3278 3337", "to_the_nearest_spectators_Å": ["H16–O(l) 2.10", "H15–O(l) 2.16", "H7–O(l) 2.25"], "structure_Å": "C1 0.00 0.00 4.54; H2 0.97 -0.52 4.55; H3 -0.47 -0.15 5.53; H4 0.18 1.08 4.42; C5 -0.92 -0.54 3.44; C6 -1.11 -2.04 3.62; H7 -1.82 -2.46 2.90; H8 -0.16 -2.58 3.53; H9 -1.51 -2.24 4.63; C10 -2.23 0.23 3.44; H11 -2.93 -0.14 2.68; H12 -2.07 1.30 3.27; H13 -2.72 0.11 4.42; N14 -0.17 -0.28 2.14; H15 0.10 0.71 2.19; H16 0.72 -0.79 2.23; Ru(s) -0.50 -0.46 -0.08; O(l) 2.10 -1.95 1.15; O(l) -0.42 2.54 1.15; O(l) -3.10 -1.89 1.13"}, "run_times": ["a search for a fragment's layers with the learned potential PET-MAD (82 atoms): 707 s on 16 vCPUs (AMD EPYC).", "anneals by molecular dynamics, and relaxations with a learned potential, and not DFT (74 atoms): 107 s on one shared H100.", "relaxations with a learned potential, and not DFT, 2 runs (74 to 90 atoms): 1 to 2 s each on one shared H100.", "rev-vdW-DF2 relaxation of a slab in our DFT code, 8 runs (74 to 90 atoms): 36 to 316 s each on 16 vCPUs (AMD EPYC, Intel Xeon).", "rev-vdW-DF2 single point on a slab in our DFT code, with a search for lower electronic states, 4 runs (74 to 90 atoms): 19 to 298 s each on 16 vCPUs (AMD EPYC).", "a search for a fragment's poses with the learned potential PET-MAD (80 atoms): 494 s on 16 vCPUs (AMD EPYC).", "a search for a fragment's poses among spectators with the learned potential PET-MAD (90 atoms): 394 s on 16 vCPUs (Intel Xeon).", "r²SCAN+rVV10 single point on a slab in our DFT code, with a search for lower electronic states, 2 runs (74 to 90 atoms): 116 to 212 s each on 16 vCPUs (AMD EPYC).", "optB88-vdW single point on a slab in our DFT code, with a search for lower electronic states, 2 runs (74 to 90 atoms): 38 to 87 s each on 16 vCPUs (AMD EPYC).", "RPBE single point on a slab in our DFT code, with a search for lower electronic states, 2 runs (74 to 90 atoms): 33 to 51 s each on 16 vCPUs (AMD EPYC).", "rev-vdW-DF2 force constants of an adsorbate by finite differences in our DFT code, 3 runs (90 atoms): 459 to 571 s each on 16 vCPUs (AMD EPYC)."]}